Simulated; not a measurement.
{"series": "H–H pairs in conductors", "what_changes": "the host", "about": "These values are gathered from the members' own records, and the series may have further members that aren't given here. A pair of members is compared in the methods that have both. The methods disagree on it if two put it in opposite orders, each by more than any stated margin, and it's otherwise too close to tell if one is within that margin. Signs are counted likewise. A percentage is null where the mean size is within the margin. Agreement between methods doesn't show that they're right.", "quantities": [{"quantity": "the greatest binding energy among the forms calculated, positive where the two attract, in eV", "methods_and_checks": [{"for": ["Al, with H (between the sites)"], "about": "Plane-wave PAW DFT in VASP 6.6.1, at 0 K and with no zero-point energy, in one periodic supercell of the ideal crystal. The learned potential PET-MAD proposed starts, and r²SCAN relaxed them. PBEsol and RPBE are single points on those structures, scaled to each one's own volume, and might themselves prefer others. r²SCAN is corrected to a denser k-mesh, on which the other two ran self-consistently. All three share r²SCAN's correction for elastic images. Against five measured pairs of substitutional metals in Cu and Ag, r²SCAN's mean error is 0.03 eV (29%), and it missed our mark on their differences, so close members may be out of order. It binds six measured pairs with interstitial guests in Nb and Ta 8 to 80% too weakly, which met our mark for two interstitials, and missed it for an interstitial with a substitutional guest. Compounds haven't been checked. In three tests in Al and Cu, a larger cell moved r²SCAN's values by 0.001 to 0.08 eV (2 to 60%)."}, {"for": ["Cu, with H (between the sites)", "Mo, with H (between the sites)", "Ru, with H (between the sites)"], "about": "Plane-wave PAW DFT in VASP 6.6.1, at 0 K and with no zero-point energy, in one periodic supercell of the ideal crystal. The learned potential PET-MAD proposed starts, and r²SCAN relaxed them. PBEsol and RPBE are single points on those structures, scaled to each one's own volume, and might themselves prefer others. All three share r²SCAN's corrections for a denser k-mesh and for elastic images. Against five measured pairs of substitutional metals in Cu and Ag, r²SCAN's mean error is 0.03 eV (29%), and it missed our mark on their differences, so close members may be out of order. It binds six measured pairs with interstitial guests in Nb and Ta 8 to 80% too weakly, which met our mark for two interstitials, and missed it for an interstitial with a substitutional guest. Compounds haven't been checked. In three tests in Al and Cu, a larger cell moved r²SCAN's values by 0.001 to 0.08 eV (2 to 60%)."}], "members": [{"member": "Al, with H (between the sites)", "note": "r²SCAN's are 1.99 Å apart.", "r²SCAN": 0.091, "PBEsol": 0.067, "RPBE": 0.064}, {"member": "Cu, with H (between the sites)", "note": "r²SCAN's are 4.38 Å apart.", "r²SCAN": 0.007, "PBEsol": 0.006, "RPBE": 0.008}, {"member": "Mo, with H (between the sites)", "note": "r²SCAN's are 3.14 Å apart.", "r²SCAN": 0.022, "PBEsol": 0.034, "RPBE": 0.029}, {"member": "Ru, with H (between the sites)", "note": "r²SCAN's are 4.25 Å apart.", "r²SCAN": 0.006, "PBEsol": 0.005, "RPBE": 0.006}], "agreement": {"margin": 0.02, "all methods": {"on_each_member's_sign": {"agree": 2, "disagree": 0, "too_close_to_tell": 2}, "on_each_pair's_order": {"agree": 3, "disagree": 0, "too_close_to_tell": 3}}, "PBEsol against r²SCAN": {"on_each_member's_sign": {"agree": 2, "disagree": 0, "too_close_to_tell": 2}, "on_each_pair's_order": {"agree": 3, "disagree": 0, "too_close_to_tell": 3}, "mean_difference": -0.0035, "mean_absolute_difference_as_percent_of_the_mean_size": 30.2, "mean_absolute_difference_in_changes_between_members_as_percent_of_their_mean_size": 40.0}, "RPBE against r²SCAN": {"on_each_member's_sign": {"agree": 2, "disagree": 0, "too_close_to_tell": 2}, "on_each_pair's_order": {"agree": 3, "disagree": 0, "too_close_to_tell": 3}, "mean_difference": -0.00475, "mean_absolute_difference_as_percent_of_the_mean_size": 27.8, "mean_absolute_difference_in_changes_between_members_as_percent_of_their_mean_size": 38.1}}}, {"quantity": "the binding energy of the closest form calculated (r²SCAN's lowest of any within 0.15 Å of the least distance), positive where the two attract, in eV", "methods_and_checks": [{"for": ["Al, with H (between the sites)"], "about": "Plane-wave PAW DFT in VASP 6.6.1, at 0 K and with no zero-point energy, in one periodic supercell of the ideal crystal. The learned potential PET-MAD proposed starts, and r²SCAN relaxed them. PBEsol and RPBE are single points on those structures, scaled to each one's own volume, and might themselves prefer others. r²SCAN is corrected to a denser k-mesh, on which the other two ran self-consistently. All three share r²SCAN's correction for elastic images. Against five measured pairs of substitutional metals in Cu and Ag, r²SCAN's mean error is 0.03 eV (29%), and it missed our mark on their differences, so close members may be out of order. It binds six measured pairs with interstitial guests in Nb and Ta 8 to 80% too weakly, which met our mark for two interstitials, and missed it for an interstitial with a substitutional guest. Compounds haven't been checked. In three tests in Al and Cu, a larger cell moved r²SCAN's values by 0.001 to 0.08 eV (2 to 60%)."}, {"for": ["Cu, with H (between the sites)", "Mo, with H (between the sites)", "Ru, with H (between the sites)"], "about": "Plane-wave PAW DFT in VASP 6.6.1, at 0 K and with no zero-point energy, in one periodic supercell of the ideal crystal. The learned potential PET-MAD proposed starts, and r²SCAN relaxed them. PBEsol and RPBE are single points on those structures, scaled to each one's own volume, and might themselves prefer others. All three share r²SCAN's corrections for a denser k-mesh and for elastic images. Against five measured pairs of substitutional metals in Cu and Ag, r²SCAN's mean error is 0.03 eV (29%), and it missed our mark on their differences, so close members may be out of order. It binds six measured pairs with interstitial guests in Nb and Ta 8 to 80% too weakly, which met our mark for two interstitials, and missed it for an interstitial with a substitutional guest. Compounds haven't been checked. In three tests in Al and Cu, a larger cell moved r²SCAN's values by 0.001 to 0.08 eV (2 to 60%)."}], "members": [{"member": "Al, with H (between the sites)", "note": "r²SCAN's are 1.99 Å apart.", "r²SCAN": 0.091, "PBEsol": 0.067, "RPBE": 0.064}, {"member": "Cu, with H (between the sites)", "note": "r²SCAN's are 2.58 Å apart.", "r²SCAN": 0.005, "PBEsol": 0.001, "RPBE": 0.008}, {"member": "Mo, with H (between the sites)", "note": "r²SCAN's are 1.62 Å apart.", "r²SCAN": -0.43, "PBEsol": -0.374, "RPBE": -0.385}, {"member": "Ru, with H (between the sites)", "note": "r²SCAN's are 2.25 Å apart.", "r²SCAN": -0.033, "PBEsol": -0.03, "RPBE": -0.03}], "agreement": {"margin": 0.02, "all methods": {"on_each_member's_sign": {"agree": 3, "disagree": 0, "too_close_to_tell": 1}, "on_each_pair's_order": {"agree": 6, "disagree": 0}}, "PBEsol against r²SCAN": {"on_each_member's_sign": {"agree": 3, "disagree": 0, "too_close_to_tell": 1}, "on_each_pair's_order": {"agree": 6, "disagree": 0}, "mean_difference": 0.00775, "mean_absolute_difference_as_percent_of_the_mean_size": 15.6, "mean_absolute_difference_in_changes_between_members_as_percent_of_their_mean_size": 15.4}, "RPBE against r²SCAN": {"on_each_member's_sign": {"agree": 3, "disagree": 0, "too_close_to_tell": 1}, "on_each_pair's_order": {"agree": 6, "disagree": 0}, "mean_difference": 0.006, "mean_absolute_difference_as_percent_of_the_mean_size": 14.0, "mean_absolute_difference_in_changes_between_members_as_percent_of_their_mean_size": 13.5}}}]}